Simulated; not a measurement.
{"formula": "CaCuSn3", "space_group": "Cmmm", "property": "orbital make-up of the electronic states", "method": {"name": "r²SCAN, with Löwdin's projections of the states", "program": "our DFT code", "known_error": "In our tests on 61 crystals, our DFT code and VASP agreed within 0.05 eV on a centre and 1 point on a share nine times in ten, but another choice of orbitals often changes a share by 10 to 60% of itself, and typically moves a centre by 0.1 eV, or by 0.3 for an early metal's d and 0.7 for a metal's p."}, "notes": ["Our DFT code projects the states on free atoms' orbitals, made orthogonal by Löwdin's method, and our own script averages over energy, so counts and shares are approximate.", "A shell's centre is the mean energy of the middle 80% of its filled states, over all its element's atoms, and its marks are the means around their 10% and 90% points. Its count includes its share of the bonds, so a formally empty shell has one too.", "Energies are from the Fermi level, and states are counted down to −12 eV, or −17 for Sn 5s and Sn 5p. A shell may have gaps between its marks, so its centre is a mean and needn't be a level. Weight in a distant band can pull a mark far out, and the centre too.", "Densities of states are of both spins, and are converged to about 5%, except beside narrow peaks and in dips. Those at the Fermi level are averaged over about 0.1 eV, so beside a steep edge they take in its tail.", "The rest of the states lies in shells that aren't named, such as most elements' outer s, or in no orbital, as between the atoms. Most metals' empty p shells aren't projected on, so their neighbours' counts and shares take in part of that weight.", "The empty d shell of Ca is projected on for the shares, and not for the counts.", "The d shell of Ca is wide enough to take in part of the neighbours' states, so its weight at the Fermi level can be too high.", "These states are calculated without spin–orbit coupling, which would split Sn 5p.", "The remaining notes are on the crystal's structure and ground state.", "r²SCAN puts grey tin, the reference for Sn, about 0.1 eV per atom too far below white tin, the metal (against the real difference in Mehl et al., arXiv:2010.07168). So a metal's formation energy can be about 0.1 eV too high for each Sn atom, as our fit to measured intermetallics also finds, with a wide scatter. That changes its energy above the hull only where elemental Sn is a competing phase."], "structure": {"cell": {"a": 4.545, "b": 24.104, "c": 4.56}, "sites": [["Ca", "4i", 0, 0.1696, 0], ["Cu", "4j", 0, 0.3879, 0.5], ["Sn", "4i", 0, 0.4408, 0], ["Sn", "4j", 0, 0.0595, 0.5], ["Sn", "4j", 0, 0.2841, 0.5]], "relaxed_in": "r²SCAN", "starting_structure": "a calculated one from the Alexandria database"}, "values": {"filled_shells": {"Cu 3d": {"electrons_per_atom": 9.7, "centre_eV": -3.87, "lower_mark_eV": -4.5, "upper_mark_eV": -2.9}, "Sn 5s": {"electrons_per_atom": 1.5, "centre_eV": -7.68, "lower_mark_eV": -10.1, "upper_mark_eV": -2.9}, "Sn 5p": {"electrons_per_atom": 3.0, "centre_eV": -3.08, "lower_mark_eV": -7.3, "upper_mark_eV": -0.8}}, "states_at_the_fermi_level_per_eV_per_atom": 0.3, "mean_states_per_eV_per_atom_in_ranges_from_the_fermi_level": {"−1.5 to 0 eV": 0.35, "−0.3 to 0 eV": 0.33, "0 to 0.3 eV": 0.29, "0 to 1.5 eV": 0.37}, "shares_at_the_fermi_level_percent": {"Sn 5p": 56, "Ca 3d": 22, "Sn 5s": 11, "Cu 3d": 6, "the rest": 6}, "states_at_the_fermi_level_per_eV_per_atom_of_its_element": {"Ca 3d": 0.33, "Cu 3d": 0.087, "Sn 5s": 0.053, "Sn 5p": 0.28}}, "ground_state": {"method": "r²SCAN", "program": "our DFT code", "energy_above_hull_meV_per_atom": 29, "magnetic_order": "none"}, "notes_on_the_results": {"notes": ["Within 1.5 eV of the Fermi level the density of states, per eV and atom and averaged over about 0.1 eV, is highest (0.50) at −1.35 eV. Within 1.5 eV of the Fermi level it is lowest (0.27) at −0.60 eV."]}, "run_times": {"this_property": ["Our DFT code, r²SCAN single point with density of states, 2 runs (10 atoms, 8×8×8 k-mesh, 15×15×15 k-mesh for the density of states): 54 to 64 s each on 16 vCPUs (AMD EPYC).", "Of these, the runs added for the analysis of the shells (methods run: r²SCAN) used 17 vCPU-minutes.", "Of these, the runs added for the analysis of the Fermi level (methods run: r²SCAN) used 14 vCPU-minutes.", "A calculation may also rest on runs that weren't added for it."]}}